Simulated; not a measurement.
{"subject": "a clean grain boundary", "material": "Ag (fcc)", "boundary": "Σ17 (410)[001] symmetric tilt boundary", "method": "Plane-wave PAW DFT in our DFT code, at 0 K, without vibrations or spin–orbit coupling. The cell is a periodic bicrystal of 52 atoms, with two equivalent boundaries about 13 Å apart. r²SCAN relaxed its atoms (to 0.01 eV/Å, from a shaken start in place of the program's test for saddles) and its third vector, with the other two held at r²SCAN's bulk lattice. The boundary's energy is the bicrystal's excess over the perfect crystal, on the same k-points in the plane. The work of separation is the energy to part one boundary into two faces in the same repeat, so it has no plastic work and no larger reconstruction. The faces are as the cut leaves them, and may keep part of the boundary. r²SCAN relaxed the faces on a coarser mesh, and their energy is on the bicrystal's. The values in PBEsol and RPBE are single points on r²SCAN's structures, scaled evenly to each method's own bulk volume. The bicrystal's mesh has 102 k-points, a Gaussian smearing of 0.15 eV is extrapolated to none, and the smooth cutoff's middle is 450 eV in r²SCAN, 450 eV in PBEsol and 450 eV in RPBE. The search for lower electronic states was on for these energies.", "search": "Potentials only proposed the structures. 2,292 trials, many with annealing, varied the grains' slide and the boundary's number of atoms, in repeats of up to 2 coincidence cells. Most ran on the learned potential NEP89, and the learned potential PET-MAD ranked the best. The first two searches, which were independent, ended on the same energy. r²SCAN relaxed 4 candidates, and this is the lowest that ended soundly, or the simplest within 0.003 J/m² plus 0.7% of it. The cut is the weakest that the potential found among 31 flat and wavy ones.", "lab_check": "This sort missed its lab check, of clean boundaries in metals. The median of three of our higher-energy boundaries stood for a polycrystal. The energies were measured hot, and ours are at 0 K. Works of separation are unchecked.", "our_tests": "These are of samples from all our crystals. Of 62 boundaries searched again, about three times as long and from other seeds, 4 fell by 3 to 5% in energy and no other by over 1%. In 30, grains 1.7 times as thick changed the energy by 1.3% on average (at most 6.5%), and the excess volume by 0.03 Å (10% of its mean). Relaxing 13 again, with no symmetry and the program's own tolerances and test for saddles, left 12 within 0.5%, while one grain of the other transformed. On six, VASP's r²SCAN was within 3% of our DFT code's in the work of separation, and in the energy within 4%, or 0.003 J/m² for a twin of 0.02.", "geometry": {"relation": "The upper grain is the lower one turned by 180° about the boundary's normal.", "disorientation_deg": 28.1, "lower_grain's_directions": {"x": "[001]", "y": "[1-40]"}, "r²SCAN_lattice_constants_A": [4.105, 4.105, 4.105], "in_series": ["symmetric tilt about [001], at 28.1° (the tilt angle, which is 0° on (100))"]}, "boundary_energy_J_m2": {"r²SCAN": 0.558, "PBEsol": 0.671, "RPBE": 0.439}, "work_of_separation_J_m2": {"r²SCAN": 1.6, "PBEsol": 1.73, "RPBE": 0.9}, "agreement": "The methods agree on the sign of the boundary's energy, and span 42% of r²SCAN's value. The methods agree on the sign of the work of separation, and span 52% of r²SCAN's value.", "r²SCAN_form": {"about": "A bond joins atoms within 3.5 Å. An atom is disturbed if its nearest shells, of twelve or more atoms, lie, as a root mean square, over a tenth of the shortest bond from their places in either grain. A hole's radius is the distance from its middle to the nearest nucleus. Counts are for one boundary.", "excess_volume_A3_per_A2": 0.37, "repeat_in_coincidence_cells": 1, "repeat's_area_A2": 34.7, "the_boundary's_plane_is": "a mirror", "disturbed_atoms_per_nm2": 20.1, "net_bonds_missing_per_nm2": 8.6, "bonds_cut_in_separation_per_nm2": 43.2, "shortest_distances_A": {"bicrystal": {"Ag–Ag": 2.67}, "bulk": {"Ag–Ag": 2.9}}, "roomiest_hole's_radius_A": {"bicrystal": 2.34, "bulk": 2.05}}, "r²SCAN_sites": {"about": "The 8 most disturbed of the boundary's unlike sites, and then the bulk's.", "columns": ["element", "height_over_the_boundary_A", "in_each_repeat", "bonds", "shortest_bond_A", "mean_bond_A", "voronoi_volume_A3", "bader_charge_e"], "rows": [["Ag", 0.0, 1, 14, 2.94, 3.2, 22.0, 0.05], ["Ag", 0.0, 1, 10, 2.73, 2.8, 16.6, -0.05], ["Ag", 1.33, 2, 10, 2.67, 2.86, 18.1, -0.03], ["Ag", 0.0, 1, 12, 2.93, 2.98, 18.8, 0.0], ["Ag", 1.77, 2, 11, 2.74, 2.9, 18.1, 0.01], ["Ag", 2.55, 2, 12, 2.73, 2.97, 18.1, -0.01], ["Ag", 2.14, 2, 12, 2.73, 2.94, 17.9, 0.0], ["Ag", 3.18, 2, 12, 2.8, 2.93, 17.6, 0.0], ["Ag", "bulk", null, 12, 2.9, 2.9, 17.3, 0.0]]}, "r²SCAN_other_forms": [{"repeat_in_coincidence_cells": 2, "boundary_energy_J_m2": 0.576, "excess_volume_A3_per_A2": 0.32}, {"repeat_in_coincidence_cells": 2, "boundary_energy_J_m2": 0.645, "excess_volume_A3_per_A2": 0.38}], "r²SCAN_structure": {"about": "The relaxed bicrystal, in Cartesian Å. One boundary lies at z = 13.31, and the other at about 0.", "cell": [[4.105, 0.0, 0.0], [-2.053, 8.463, 0.0], [0.0, 0.0, 26.619]], "atoms": ["Ag 2.05 0.47 0.00", "Ag 2.05 6.83 0.00", "Ag 0.00 2.59 0.00", "Ag 0.00 5.06 1.33", "Ag 2.05 3.00 1.77", "Ag 0.00 0.88 2.14", "Ag 0.00 7.50 2.55", "Ag 2.05 5.54 3.18", "Ag 0.00 3.46 3.70", "Ag 2.05 1.46 4.17", "Ag 2.05 7.97 4.65", "Ag 0.00 5.99 5.14", "Ag 2.05 3.98 5.67", "Ag 0.00 1.98 6.17", "Ag 2.05 0.00 6.65", "Ag 2.05 6.48 7.14", "Ag 0.00 4.49 7.64", "Ag 2.05 2.47 8.17", "Ag 0.00 0.49 8.66", "Ag 0.00 7.00 9.14", "Ag 2.05 5.00 9.61", "Ag 0.00 2.93 10.13", "Ag 2.05 0.96 10.76", "Ag 2.05 7.58 11.17", "Ag 0.00 5.46 11.53", "Ag 2.05 3.40 11.98", "Ag 0.00 7.99 13.31", "Ag 0.00 1.63 13.31", "Ag 2.05 5.87 13.31", "Ag 2.05 3.40 14.64", "Ag 0.00 5.46 15.08", "Ag 2.05 7.58 15.45", "Ag 2.05 0.96 15.86", "Ag 0.00 2.93 16.49", "Ag 2.05 5.00 17.01", "Ag 0.00 7.00 17.48", "Ag 0.00 0.49 17.96", "Ag 2.05 2.47 18.45", "Ag 0.00 4.49 18.97", "Ag 2.05 6.48 19.48", "Ag 2.05 0.00 19.96", "Ag 0.00 1.98 20.45", "Ag 2.05 3.98 20.95", "Ag 0.00 5.99 21.48", "Ag 2.05 7.97 21.97", "Ag 2.05 1.46 22.45", "Ag 0.00 3.46 22.92", "Ag 2.05 5.54 23.44", "Ag 0.00 7.50 24.07", "Ag 0.00 0.88 24.48", "Ag 2.05 3.00 24.84", "Ag 0.00 5.06 25.29"]}, "run_times": ["search for the boundary's low forms, on the learned potential NEP89 (in LAMMPS) and the learned potential PET-MAD, 2 runs: 404 to 495 s each on 16 vCPUs (AMD EPYC).", "r²SCAN relaxation of the bulk, in our DFT code (1 atoms): 17 s on 16 vCPUs (AMD EPYC).", "r²SCAN relaxation of one form of the boundary, with single points of it and of the perfect crystal, in our DFT code, 4 runs (52 to 106 atoms): 176 to 308 s each on 16 vCPUs (AMD EPYC).", "search for the boundary's lowest vacancy and self-interstitial, on the search's potentials (156 atoms): 115 s on 16 vCPUs (AMD EPYC).", "r²SCAN relaxation of the boundary's supercell, in our DFT code, 4 runs (154 to 158 atoms): 37 to 416 s each on 16 vCPUs (AMD EPYC).", "search for the weakest cut, on the learned potential PET-MAD (52 atoms): 78 s on 16 vCPUs (AMD EPYC).", "r²SCAN relaxation and single point of the cleaved cell, in our DFT code (52 atoms): 407 s on 16 vCPUs (AMD EPYC).", "r²SCAN single points of the bicrystal and the perfect crystal, in our DFT code (52 atoms): 679 s on 16 vCPUs (AMD EPYC).", "PBEsol relaxation of the bulk, in our DFT code (1 atoms): 20 s on 16 vCPUs (AMD EPYC).", "PBEsol single points of the bicrystal and the perfect crystal, in our DFT code (52 atoms): 364 s on 16 vCPUs (AMD EPYC).", "PBEsol single point of the cleaved cell, in our DFT code (52 atoms): 273 s on 16 vCPUs (AMD EPYC).", "RPBE relaxation of the bulk, in our DFT code (1 atoms): 13 s on 16 vCPUs (AMD EPYC).", "RPBE single points of the bicrystal and the perfect crystal, in our DFT code (52 atoms): 180 s on 16 vCPUs (AMD EPYC).", "RPBE single point of the cleaved cell, in our DFT code (52 atoms): 301 s on 16 vCPUs (AMD EPYC).", "r²SCAN single points of the bicrystal and the perfect crystal, in our DFT code, 2 runs (102 to 106 atoms): 391 to 884 s each on 32 vCPUs (AMD EPYC)."]}